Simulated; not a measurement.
{"formula": "Ca2LaAg", "space_group": "P4mm", "property": "relaxed structure and formation energy", "method": {"name": "r²SCAN", "program": "dft", "known_error": "On alloys and other crystals with few anions or none in our tests, it missed measured formation enthalpies by 0.05 eV per atom and volumes by 1.5% on average. Its competing phases and elements may have used any of our builds. Put on one zero, their energies agreed within 0.13 meV per atom in nine of ten, but about one magnetic run in fifty ended in another state."}, "notes": ["A learned potential took the relaxation's first steps, and DFT finished it. No distortion of lower symmetry was looked for, except any that an order of spins or orbitals brings, so the crystal may be unstable against one.", "The hull is built from a list of measured and predicted phases of these elements, in the same method. Most of those were relaxed by a learned potential and then loosely by DFT, which in a few left the potential's cell as it was.", "In our tests the cohesive energies of 22 transition metals missed by 0.4 eV per atom on average, and a compound carries its elements' errors in proportion.", "The states at the Fermi level are averaged over about 0.1 eV.", "A label such as Ca1 counts that element's sites, in the structure's order.", "The formation energy is relative to fcc Ca, double hcp La and fcc Ag.", "Our list of phases has no other structure of this formula, so none was compared.", "r²SCAN can give a metal moments that are too large, or that the real one lacks, and can choose the wrong order."], "caution": "Some of these results are doubtful; see the notes after them.", "structure": {"cell": {"a": 3.779, "c": 9.587}, "sites": [["Ca", "1a", 0, 0, 0], ["Ca", "1b", 0.5, 0.5, 0.3156], ["La", "1a", 0, 0, 0.6183], ["Ag", "1b", 0.5, 0.5, 0.8171]], "relaxed_in": "r²SCAN", "before_relaxation": {"source": "a calculated one from the Alexandria database", "space_group": "P4mm", "cell": {"a": 3.743, "c": 9.658}, "sites": [["Ca", "1a", 0, 0, 0], ["Ca", "1b", 0.5, 0.5, 0.308], ["La", "1a", 0, 0, 0.6139], ["Ag", "1b", 0.5, 0.5, 0.8136]]}}, "values": {"formation_energy_eV_per_atom": -0.118, "energy_above_hull_meV_per_atom": 55, "cohesive_energy_eV_per_atom": 2.86, "band_gap_eV": 0.0, "states_at_fermi_level_per_eV_per_atom": 0.83, "unenhanced_sommerfeld_coefficient_mJ_per_K2_per_mol_of_atoms": 1.96, "density_g_per_cm3": 3.96, "volume_Å3_per_atom": 34.23, "magnetic_order": "ferromagnetic", "kind_of_order_is_decided_in_this_method": false, "net_moment_μB_per_formula_unit": 0.72, "dimensions_of_bonding": 3, "is_polar": true, "nearest_neighbours_Å": {"Ca–Ag": 3.2, "La–Ag": 3.28, "Ca–Ca": 3.78}, "neighbours": {"Ca1": "4 Ag at 3.20 Å, 1 La at 3.66 Å and 8 Ca (4 at 3.78 and 4 at 4.04 Å)", "Ca2": "8 Ca (4 at 3.78 and 4 at 4.04 Å) and 4 La at 3.95 Å [cuboctahedron]", "La": "4 Ag at 3.28 Å, 5 Ca (1 at 3.66 and 4 at 3.95 Å) and 4 La at 3.78 Å", "Ag": "4 Ca at 3.20 Å and 4 La at 3.28 Å"}, "shortest_distances_of_other_pairs_Å": {"Ag–Ag": 3.78}, "lowest_mixture_of_other_formulas": [{"formula": "Ca5Ag3", "space_group": "I4/mcm", "share_of_atoms": 0.5, "formation_energy_eV_per_atom": -0.257, "structure_is_from": "the Materials Project"}, {"formula": "Ca3Ag", "space_group": "Pnma", "share_of_atoms": 0.25, "formation_energy_eV_per_atom": -0.178, "structure_is_by_analogy": true}, {"formula": "La", "share_of_atoms": 0.25}], "energy_above_that_mixture_meV_per_atom": 55}, "notes_on_the_results": {"notes": ["A rougher run with slight opposed spins ended close enough in energy to parallel spins that those may not be the lowest, so the kind of order isn't decided.", "In its magnetic order, a distortion shifts atoms by up to 0.06 Å, which is averaged out in the structure that is given."]}, "run_times": {"relaxation_and_ground_state": ["The learned potential PET-MAD, first guess at the structure, which DFT may not use (4 atoms): 11 s on 4 vCPUs (AMD EPYC).", "r²SCAN single point, 11 runs: from 9 s (4 atoms, 324 k-points, light settings) to 3.9 min (8 atoms, 192 k-points, spin-polarised, light settings) on 4 vCPUs (Intel Xeon), summing to 13 min.", "r²SCAN relaxation, 2 runs (4 atoms, 294 k-points): 26 s (5 steps) and 89 s (spin-polarised, 6 steps) on 4 vCPUs (Intel Xeon).", "r²SCAN relaxation, 6 runs: from 22 s (4 atoms, 1,568 k-points, 4 steps) to 7.1 min (4 atoms, 1,600 k-points, spin-polarised, 18 steps) on 16 vCPUs, summing to 19 min.", "r²SCAN single point with band energies (8 atoms, 800 k-points, bands at 164 k-points, spin-polarised): 8.5 min on 16 vCPUs (Intel Xeon).", "Together these used 8.3 vCPU-hours."]}}